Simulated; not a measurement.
{"formula": "YAg5Se4", "space_group": "Immm", "property": "spin–orbit splittings at the band edges", "method": {"name": "r²SCAN with spin–orbit coupling", "program": "dft", "known_error": "In our tests on 11 semiconductors with no atom heavier than tellurium, r²SCAN's split-off energies were typically 5% under the measured ones (in Carrier and Wei, arXiv:cond-mat/0403409), while its gaps are usually too narrow, and its spin splittings have had only one test against measurement (Sakano et al., arXiv:1205.3005)."}, "notes": ["The bands, and so the gap, were made self-consistent with spin–orbit coupling, with no atom moved.", "The crystal has an inversion, which with time reversal keeps every level twofold, so no band's spins are split.", "The remaining notes are on the crystal's structure and ground state.", "r²SCAN puts Cu's and Ag's filled d levels too high, so such a compound's gap is typically 0.6 to 1.1 eV too narrow, and can close."], "values": {"r²SCAN_gap_without_the_coupling_eV": 0.1, "r²SCAN_gap_with_the_coupling_eV": 0.09, "valence_top_at": "Γ", "conduction_bottom_at": "Γ", "valence_spin_splitting_meV": 0, "valence_spin_splitting_coefficient_α_eV_Å": 0, "conduction_spin_splitting_meV": 0, "conduction_spin_splitting_coefficient_α_eV_Å": 0}, "structure": {"cell": {"a": 4.197, "b": 7.76, "c": 14.552}, "sites": [["Ag", "2a", 0, 0, 0], ["Ag", "8l", 0, 0.2373, 0.3173], ["Y", "2d", 0.5, 0, 0.5], ["Se", "4h", 0, 0.2609, 0.5], ["Se", "4j", 0.5, 0, 0.3004]], "relaxed_in": "r²SCAN", "starting_structure": "a calculated one from the Alexandria database"}, "ground_state": {"method": "r²SCAN", "program": "dft", "energy_above_hull_meV_per_atom": 66, "magnetic_order": "none"}, "notes_on_the_results": {"notes": ["Without the coupling, neither edge is a threefold level that lies clear of the other bands, so no split-off energy is given."]}, "run_times": {"this_property": ["r²SCAN+SOC single point with band energies (10 atoms, 64 k-points, with a search for the band edges over many further k-points): 16 s on 16 vCPUs (AMD EPYC)."]}}